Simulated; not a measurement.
{"formula": "BaBi2Ga2O7", "space_group": "C2", "property": "large polarons", "method": {"name": "r²SCAN, by Fröhlich's model and Feynman's solution of it, from the band masses, the Born charges and the vibrations at Γ", "program": "dft", "known_error": "In our tests on six simple semiconductors and halides, the electrons' coupling lay within 20% of the value that follows from measurements in five (listed by Devreese, arXiv:cond-mat/0004497) and was half of it in CuCl (whose measured phonon we took from memory), and holes, edges of d or f bands and compounds of Pb, Bi or Po weren't tested."}, "notes": ["Spin–orbit coupling is left out. Where an edge is made of the levels of Bi, other than s levels, it can change that carrier's mass severalfold, and the other values change with the mass.", "Masses are in electron masses, at the polar phonons' energy from each band edge, and α is the Fröhlich coupling. The model leaves out short-range forces, which can trap a carrier whatever its α.", "Here k is in the reciprocal vectors of the cell that is given.", "The remaining notes are on the crystal's structure and ground state.", "With spin–orbit coupling a gap in r²SCAN is usually too narrow, so it needn't be nearer the real one than the gap without."], "caution": "Some of these results are doubtful; see the notes after them.", "values": {"electron_frohlich_coupling": 3.39, "electron_polaron_binding_meV": 149, "electron_polaron_mass_m_e": 2.2, "hole_frohlich_coupling": null, "hole_polaron_binding_meV": null, "hole_polaron_mass_m_e": null, "mean_longitudinal_polar_phonon_meV": 42}, "structure": {"cell": {"a": 9.858, "b": 5.453, "c": 8.574, "beta": 111.51}, "sites": [["Ba", "2a", 0, 0, 0], ["Bi", "4c", 0.2115, 0.9691, 0.6447], ["Ga", "4c", 0.0586, 0.5046, 0.719], ["O", "2b", 0, 0.6159, 0.5], ["O", "4c", 0.0827, 0.1714, 0.7436], ["O", "4c", 0.0816, 0.5966, 0.198], ["O", "4c", 0.2275, 0.6848, 0.8127]], "relaxed_in": "r²SCAN", "starting_structure": "a calculated one from the Alexandria database"}, "ground_state": {"method": "r²SCAN", "program": "dft", "energy_above_hull_meV_per_atom": 41, "magnetic_order": "none"}, "notes_on_the_results": {"notes": ["ε∞ is 3.70 and ε₀ is 10.2, and 1/ε∞ − 1/ε₀, as a mean over directions, is 0.171. The longitudinal polar modes that screen most lie between 16 and 88 meV. One mean stands for them only roughly.", "Electrons, at a point near k = (1, 0.27, −0.04): the conductivity mass is 0.90, and α uses ⟨√m⟩² = 1.0. Summed over the polar modes, α is 3.39, and with a mean phonon of 42 meV the length √(ħ/2mω) is 9.3 Å. The polaron is bound by 149 meV, and its mass is 2.2. With the band's anisotropy, the coupling is taken to add to the polaron's mass as α = 3.95 would in a round band. By direction and band, the masses run from about 0.61 to 4.5 or more, so one mass stands for them only roughly.", "Holes, at the zone-boundary point k = (1, 0, −0.5): the conductivity mass is 4.4, and α uses ⟨√m⟩² = 6.7. Summed over the polar modes, α is 8.49, and with a mean phonon of 42 meV the length √(ħ/2mω) is 3.7 Å. The polaron is bound by 440 meV, and its mass is 1800. With the band's anisotropy, the coupling is taken to add to the polaron's mass as α = 13.00 would in a round band. By direction and band, the masses run from about 1.5 to 20 or more, so one mass stands for them only roughly. The polaron's binding and mass are unsure, since so strongly coupled a carrier may well trap itself and hop, which a large polaron's model doesn't describe. None of these numbers for the holes counts as a value, since in r²SCAN another valley at Γ, or a flat stretch of the band, lies within 0.05 eV of their edge, and the model leaves that out.", "The remaining notes are on the crystal's structure and ground state.", "Without spin–orbit coupling, a wide gap in r²SCAN of an oxide of Bi is typically within about 10% of the measured edge of absorption."]}, "run_times": {"this_property": ["r²SCAN DFPT Γ-point phonons, permittivity and Born charges with their ground state (12 atoms, 48 k-points, further k-points of its own for the field's response): 25 s on 16 vCPUs (AMD EPYC).", "r²SCAN single point with band energies, 2 runs (12 atoms, 48 k-points): 10 s (bands at 98 k-points) and 31 s (bands at 393 k-points) on 16 vCPUs (AMD EPYC).", "r²SCAN single point with band energies, 4 runs (12 atoms, 48 k-points): from 8 s (bands at 1 k-point) to 24 s (bands at 5 k-points) on 4 vCPUs (Intel Xeon), summing to 68 s.", "Together these used 22 vCPU-minutes."]}}